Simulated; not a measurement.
{"formula": "RbCuPaS3", "space_group": "Cmcm", "property": "orbital make-up of the electronic states", "method": {"name": "r²SCAN+rVV10, with Löwdin's projections of the states", "program": "our DFT code", "known_error": "In our tests on 61 crystals, our DFT code and VASP agreed within 0.05 eV on a centre and 1 point on a share nine times in ten, but another choice of orbitals often changes a share by 10 to 60% of itself, and typically moves a centre by 0.1 eV, or by 0.3 for an early metal's d and 0.7 for a metal's p."}, "notes": ["Our DFT code projects the states on free atoms' orbitals, made orthogonal by Löwdin's method, and our own script averages over energy, so counts and shares are approximate.", "A shell's centre is the mean energy of the middle 80% of its filled states, over all its element's atoms, and its marks are the means around their 10% and 90% points. Its count includes its share of the bonds, so a formally empty shell has one too.", "Energies are from the valence-band top, and states are counted down to −12 eV, or −17 for Rb 4p, Pa 6d and S 3p. A shell may have gaps between its marks, so its centre is a mean and needn't be a level. Weight in a distant band can pull a mark far out, and the centre too.", "In reality the 5f states of Pa are much changed by spin–orbit coupling and by correlation, which are left out, so their figures are only a rough guide.", "The shares of the highest filled and the lowest empty state are means over any states that are degenerate with them. Those within 0.3 eV can differ, since a flatter band nearby can outweigh that state.", "The rest of the states lies in shells that aren't named, such as most elements' outer s, or in no orbital, as between the atoms. Most metals' empty p shells aren't projected on, so their neighbours' counts and shares take in part of that weight.", "The d shell of Pa is wide enough to take in part of the neighbours' states, so its weight in the filled states can be too high.", "These states are calculated without spin–orbit coupling, which would split Rb 4p.", "The remaining notes are on the crystal's structure and ground state.", "Few compounds of Pa have been made, so a missing competing phase is likelier than usual.", "A partly filled 5f shell has several states in r²SCAN, and a calculation can end in one that is up to 0.1 eV per atom above the lowest, with another gap and another ranking of the magnetic orders.", "r²SCAN puts the filled 5f levels of protactinium too high and the empty ones too low, so the real gap may be much wider than r²SCAN's.", "With spin–orbit coupling a gap in r²SCAN+rVV10 is usually too narrow, so it needn't be nearer the real one than the gap without.", "r²SCAN+rVV10 can choose the wrong magnetic order, or give one to a crystal that really has none."], "caution": "The crystal's structure or ground state is in some doubt; see the notes after the results.", "values": {"filled_shells": {"Rb 4p": {"electrons_per_atom": 6.0, "centre_eV": -11.97, "lower_mark_eV": -12.2, "upper_mark_eV": -11.9}, "Cu 3d": {"electrons_per_atom": 9.7, "centre_eV": -3.1, "lower_mark_eV": -4.7, "upper_mark_eV": -1.9}, "Pa 6d": {"electrons_per_atom": 2.5, "centre_eV": null, "lower_mark_eV": null, "upper_mark_eV": -2.6}, "Pa 5f": {"electrons_per_atom": 1.9, "centre_eV": -1.29, "lower_mark_eV": -4.2, "upper_mark_eV": 0.0}, "S 3p": {"electrons_per_atom": 4.7, "centre_eV": -4.03, "lower_mark_eV": -5.5, "upper_mark_eV": -2.1}}, "shares_within_0.3_eV_of_the_valence_band_top_percent": {"Pa 5f": 96, "Cu 3d": 2, "S 3p": 1, "the rest": 1}, "shares_within_0.3_eV_of_the_conduction_band_bottom_percent": {"Pa 5f": 70, "Pa 6d": 16, "S 3p": 5, "Cu 3d": 1, "the rest": 8}, "shares_of_the_highest_filled_state_percent": {"Pa 5f": 96, "Cu 3d": 2, "S 3p": 2}, "shares_of_the_lowest_empty_state_percent": {"Pa 5f": 67, "Pa 6d": 20, "S 3p": 4, "Cu 3d": 1, "the rest": 7}}, "structure": {"cell": {"a": 4.025, "b": 14.291, "c": 10.408}, "sites": [["Rb", "4c", 0, 0.2587, 0.25], ["Cu", "4c", 0, 0.5348, 0.25], ["Pa", "4a", 0, 0, 0], ["S", "4c", 0, 0.9427, 0.25], ["S", "8f", 0, 0.3778, 0.5634]], "relaxed_in": "r²SCAN+rVV10", "starting_structure": "a calculated one from the Open Quantum Materials Database"}, "ground_state": {"method": "r²SCAN+rVV10", "program": "our DFT code", "energy_above_hull_meV_per_atom": 0, "magnetic_order": "antiferromagnetic"}, "notes_on_the_results": {"notes": ["Part of Pa 6d lies far down, among the s bands, which pull its lower mark down to −13.8 eV, and can pull its centre too, which comes out at −5.86 eV, so neither is given as a value.", "The highest energy at which Rb 4p holds most of the states is −11.77 eV, and the next band begins 5.05 eV above that.", "The remaining notes are on the crystal's structure and ground state.", "The ground state's moments on protactinium are the spins alone, without the orbital moments that spin–orbit coupling brings. The real moments on protactinium, and their order, may be quite different, or they may vanish."]}, "run_times": {"this_property": ["Our DFT code, r²SCAN+rVV10 single point with density of states (24 atoms, 48 k-points, 336-point k-mesh for the density of states, spin-polarised): 7.8 min on 16 vCPUs (Intel Xeon)."]}}